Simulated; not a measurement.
{"material": "amorphous SiO₂/largely crystalline HfO₂ with an oxide layer of 75% B and 25% Ga", "family": "dipole layers between amorphous silica and largely crystalline hafnia", "design": {"dopant": "B", "codopant": "Ga", "share": 25}, "added_cations_1e14_per_cm2": {"B": 5.44, "Ga": 1.81}, "method": "Learned potentials made this structure. NEP89 quenched the two films, and PET-MAD relaxed them, and then, with every mass set to 25 u, melted the middle of the stack at 5000 K, held it at 3200 K for 4.5 ps, cooled it to 1400 K in 9 ps and then to 100 K, and relaxed it. r²SCAN at 500 eV (PAW, Γ point, dipole correction) then relaxed it for up to 12 steps, towards 0.12 eV/Å. Atoms tagged 0 stayed where the potentials put them, and those tagged 2 moved as one body. The undoped stacks' and crystalline oxides' values were calculated beforehand in the DFT code, with the same PAW files. A threshold shift is the vacuum step of a blank, which is the same stack with a layer of HfO₂, less this stack's.", "check_against_measurements": "This method missed its check: for six elements, differences between mean shifts were 0.32 V off, where 0.25 was allowed and predicting no change gives 0.44. That supports a large change's direction, and not its size. The other quantities are unchecked. No measured shift was compared for B. No measured shift was compared for Ga.", "limits": "There is no silicon channel, gate metal or fixed charge, and the layer was put at the interface by hand. The potentials have no explicit long-range electrostatics. PET-MAD's energies favour large dipoles more than r²SCAN's do, so it probably exaggerates differences between layers. The slab's free faces can set its gap. The melt's height is fixed by an assumed volume for each oxide, which the added thickness mostly repeats.", "note": "This is one small glass. Its step scatters from glass to glass by 0.6 to 1.2 V, depending on the layer, so only the mean of many is a prediction. A state's shares are as the DFT code divides it among the atoms, and another division would give other shares.", "zero_of_the_shifts": "The blank only adds HfO₂ to HfO₂, which should shift nothing, yet its vacuum step lies 0.26 ± 0.05 V from that of the stack with no layer, for an unknown cause. So the zero of these shifts is unsure by about that much, and those from the blank were mostly more negative than the measured ones.", "threshold_shift_of_all_cells_V": {"mean": 0.026, "standard_error": 0.08, "cells": 128, "mean_from_the_stack_with_no_layer": 0.29}, "r2SCAN": {"vacuum_step_hafnia_less_silica_eV": -1.909, "slab_gap_eV": 4.396, "highest_filled_state_shares": {"O": 0.94, "Si": 0.0, "Hf": 0.03, "Ga": 0.01, "B": 0.01}, "lowest_empty_state_shares": {"O": 0.39, "Si": 0.0, "Hf": 0.61, "Ga": 0.0, "B": 0.0}, "threshold_shift_V": 0.27, "largest_force_left_eV_per_angstrom": 0.05, "dopants": {"B": {"effective_coordination_number": 3.08, "oxygen_bond_angstrom": 1.379, "share_of_its_oxygens_on_Si": 0.29, "share_of_its_oxygens_on_Hf": 0.53}, "Ga": {"effective_coordination_number": 3.32, "oxygen_bond_angstrom": 1.79, "share_of_its_oxygens_on_Si": 0.57, "share_of_its_oxygens_on_Hf": 0.14}}, "Si_O_Si_bridges": 43, "oxygens_on_one_Si": 10, "O_O_bonds": 0}, "HSE06_on_that_structure": {"vacuum_step_hafnia_less_silica_eV": -2.016, "slab_gap_eV": 5.514}, "structure_from_the_learned_potentials": {"cell_angstrom": [10.5, 10.5, 29.0], "elements": "O O Si O Si O Si O O O O Si O Si O O Si O O O O O O Si O O O O Si O O O Si Si Si O O Si O O Si O Si O O Si Si O O Si O Si Si O Si Si O O O O O O O O O O O Si O O Si Si O O Hf Hf O O O Hf Hf O O O O Hf Hf O Hf O Hf Hf O O O O O O O Hf Hf O O O O O O O O O Hf Hf O O O Hf Hf O O Hf O Hf O O O O Hf O Hf Hf O Hf Hf O O O O O Hf O Hf O O O O Ga O O B B O O O B O B O O B B O O O Ga", "tags": "00001100111011010101000000110000100001011011001110101111010001100100101011122122111212212221211121221111211112211212122221222111222112221212122111111111111111111111", "positions_angstrom": [[2.664, 7.051, 7.667], [5.564, 3.476, 8.139], [6.219, 0.589, 7.168], [2.446, 10.055, 9.078], [4.784, 2.2, 11.549], [7.716, 10.341, 10.53], [6.163, 3.412, 6.638], [1.375, 8.033, 5.634], [8.445, 8.516, 11.974], [6.914, 6.541, 10.253], [0.27, 7.525, 12.078], [8.824, 4.387, 7.456], [5.31, 6.233, 12.331], [6.161, 9.553, 14.501], [7.292, 1.156, 8.281], [1.248, 5.414, 10.828], [5.41, 6.345, 6.145], [4.239, 7.009, 10.03], [6.736, 7.254, 5.835], [0.083, 9.663, 10.533], [0.376, 8.959, 7.886], [8.032, 5.595, 8.136], [9.531, 3.603, 8.696], [0.558, 3.048, 8.718], [3.46, 4.846, 8.717], [6.916, 9.828, 6.434], [3.498, 1.331, 11.961], [5.729, 1.329, 10.574], [0.179, 8.973, 6.287], [4.008, 6.889, 5.45], [3.392, 2.081, 8.739], [5.607, 4.732, 5.821], [0.884, 3.982, 11.441], [7.649, 8.38, 6.626], [3.836, 6.4, 8.594], [9.908, 4.815, 6.316], [5.872, 1.86, 6.172], [10.022, 8.961, 11.95], [5.21, 6.528, 7.743], [1.542, 7.712, 9.831], [8.84, 2.752, 11.967], [7.77, 8.082, 8.236], [5.56, 7.074, 10.97], [9.568, 6.767, 9.85], [9.162, 8.438, 5.988], [3.307, 0.58, 8.116], [8.088, 6.798, 9.184], [9.179, 0.793, 14.817], [9.8, 4.025, 11.765], [0.934, 4.253, 6.21], [1.779, 3.621, 12.715], [4.21, 3.451, 9.002], [7.215, 1.228, 9.912], [6.735, 10.247, 13.125], [1.098, 9.179, 9.322], [7.152, 9.451, 11.747], [0.987, 2.714, 5.588], [4.484, 3.505, 10.63], [1.383, 4.032, 7.739], [1.86, 5.415, 5.577], [4.829, 0.07, 7.864], [1.107, 2.911, 10.22], [8.11, 2.398, 10.565], [2.594, 0.757, 6.661], [7.766, 3.491, 6.656], [7.72, 3.278, 13.014], [0.278, 0.039, 5.781], [2.464, 6.873, 6.047], [5.835, 8.63, 11.328], [0.528, 1.597, 7.97], [0.493, 6.806, 10.648], [1.073, 1.298, 6.44], [4.27, 3.829, 15.997], [5.874, 0.17, 15.646], [8.51, 5.31, 19.53], [2.465, 8.714, 23.129], [0.995, 8.717, 21.735], [2.535, 10.175, 19.209], [8.966, 8.725, 21.528], [2.467, 1.712, 23.128], [8.788, 8.737, 19.356], [1.43, 0.209, 16.305], [7.702, 7.084, 19.269], [1.319, 10.465, 23.549], [10.468, 8.733, 17.897], [2.466, 5.21, 23.126], [10.383, 3.463, 22.013], [10.074, 3.354, 19.83], [7.72, 5.216, 23.113], [3.764, 6.963, 23.499], [5.129, 6.964, 22.023], [3.646, 1.616, 19.393], [3.763, 10.463, 23.504], [10.061, 3.432, 16.163], [9.841, 5.28, 18.036], [9.47, 8.251, 15.748], [8.966, 1.714, 21.531], [4.436, 3.442, 19.802], [0.998, 5.213, 21.73], [5.127, 10.464, 22.026], [3.837, 5.357, 19.302], [5.032, 8.852, 17.807], [4.99, 0.05, 19.855], [1.95, 4.823, 18.434], [3.712, 8.718, 21.543], [7.911, 9.212, 17.312], [10.197, 7.049, 19.925], [1.87, 2.054, 18.496], [3.046, 1.437, 14.912], [6.241, 8.716, 21.73], [5.13, 3.463, 22.022], [0.434, 3.483, 17.971], [7.518, 3.605, 19.432], [6.244, 1.712, 21.736], [7.303, 8.558, 15.085], [10.385, 6.965, 22.012], [3.962, 8.657, 19.404], [9.016, 6.968, 23.481], [6.573, 10.462, 23.548], [7.718, 8.716, 23.114], [8.969, 5.216, 21.528], [4.818, 1.996, 15.762], [1.319, 3.464, 23.55], [9.015, 10.467, 23.491], [3.715, 1.711, 21.542], [2.605, 7.179, 19.186], [0.887, 0.2, 18.262], [0.998, 7.232, 16.464], [7.721, 1.713, 23.119], [10.381, 10.467, 22.016], [3.764, 3.46, 23.498], [6.217, 10.405, 17.926], [8.467, 1.846, 19.425], [6.244, 5.216, 21.728], [6.574, 3.468, 23.544], [1.322, 6.962, 23.544], [4.961, 6.924, 19.978], [9.014, 3.466, 23.484], [0.922, 6.599, 18.361], [3.715, 5.21, 21.542], [8.611, 2.143, 16.036], [0.997, 1.716, 21.734], [6.575, 6.966, 23.542], [4.621, 1.366, 17.624], [4.725, 5.493, 17.584], [2.313, 1.976, 13.112], [0.981, 1.145, 14.114], [7.346, 1.659, 17.556], [8.221, 8.702, 16.071], [4.784, 5.07, 16.299], [5.4, 5.791, 15.329], [6.714, 2.695, 15.036], [5.414, 2.587, 13.067], [0.005, 8.12, 16.584], [10.284, 9.841, 13.242], [10.028, 0.66, 13.663], [9.822, 1.604, 17.857], [9.674, 1.532, 12.569], [1.783, 0.855, 15.212], [6.629, 2.868, 13.667], [7.579, 10.419, 19.512], [4.893, 8.611, 14.188], [10.164, 10.44, 19.879], [5.184, 6.863, 13.974]]}, "structure_after_r2SCAN": {"cell_angstrom": [10.5, 10.5, 29.0], "elements": "O O Si O Si O Si O O O O Si O Si O O Si O O O O O O Si O O O O Si O O O Si Si Si O O Si O O Si O Si O O Si Si O O Si O Si Si O Si Si O O O O O O O O O O O Si O O Si Si O O Hf Hf O O O Hf Hf O O O O Hf Hf O Hf O Hf Hf O O O O O O O Hf Hf O O O O O O O O O Hf Hf O O O Hf Hf O O Hf O Hf O O O O Hf O Hf Hf O Hf Hf O O O O O Hf O Hf O O O O Ga O O B B O O O B O B O O B B O O O Ga", "tags": "00001100111011010101000000110000100001011011001110101111010001100100101011122122111212212221211121221111211112211212122221222111222112221212122111111111111111111111", "positions_angstrom": [[2.664, 7.051, 7.667], [5.564, 3.476, 8.139], [6.219, 0.589, 7.168], [2.446, 10.055, 9.078], [4.777, 2.195, 11.521], [7.759, 10.377, 10.516], [6.163, 3.412, 6.638], [1.375, 8.033, 5.634], [8.428, 8.549, 11.985], [6.902, 6.541, 10.246], [0.257, 7.54, 12.077], [8.824, 4.387, 7.456], [5.288, 6.329, 12.314], [6.038, 9.659, 14.409], [7.292, 1.156, 8.281], [1.239, 5.438, 10.806], [5.41, 6.345, 6.145], [4.226, 7.043, 10.014], [6.736, 7.254, 5.835], [0.077, 9.674, 10.53], [0.376, 8.959, 7.886], [8.032, 5.595, 8.136], [9.531, 3.603, 8.696], [0.558, 3.048, 8.718], [3.46, 4.846, 8.717], [6.916, 9.828, 6.434], [3.488, 1.322, 11.911], [5.74, 1.33, 10.564], [0.179, 8.973, 6.287], [4.008, 6.889, 5.45], [3.392, 2.081, 8.739], [5.607, 4.732, 5.821], [0.889, 4.012, 11.424], [7.649, 8.38, 6.626], [3.836, 6.4, 8.594], [9.908, 4.815, 6.316], [5.872, 1.86, 6.172], [10.01, 8.977, 11.945], [5.21, 6.528, 7.743], [1.535, 7.726, 9.831], [8.83, 2.778, 11.922], [7.77, 8.082, 8.236], [5.556, 7.121, 10.933], [9.552, 6.783, 9.857], [9.162, 8.438, 5.988], [3.307, 0.58, 8.116], [8.081, 6.798, 9.18], [9.135, 0.852, 14.754], [9.811, 4.039, 11.772], [0.934, 4.253, 6.21], [1.813, 3.664, 12.679], [4.21, 3.451, 9.002], [7.225, 1.249, 9.899], [6.686, 10.317, 13.054], [1.093, 9.189, 9.319], [7.155, 9.492, 11.711], [0.987, 2.714, 5.588], [4.492, 3.512, 10.624], [1.383, 4.032, 7.739], [1.86, 5.415, 5.577], [4.829, 0.07, 7.864], [1.104, 2.92, 10.222], [8.095, 2.448, 10.523], [2.594, 0.757, 6.661], [7.766, 3.491, 6.656], [7.71, 3.303, 12.97], [0.278, 0.039, 5.781], [2.464, 6.873, 6.047], [5.845, 8.684, 11.246], [0.528, 1.597, 7.97], [0.479, 6.828, 10.643], [1.073, 1.298, 6.44], [4.17, 3.951, 15.851], [5.807, 0.301, 15.54], [8.427, 5.428, 19.384], [2.345, 8.857, 22.996], [0.875, 8.86, 21.603], [2.435, 10.334, 19.12], [8.845, 8.868, 21.395], [2.347, 1.856, 22.996], [8.674, 8.86, 19.22], [1.4, 0.238, 16.216], [7.602, 7.2, 19.165], [1.199, 10.609, 23.417], [10.344, 8.879, 17.747], [2.346, 5.354, 22.994], [10.263, 3.607, 21.88], [9.982, 3.506, 19.7], [7.6, 5.359, 22.98], [3.644, 7.106, 23.366], [5.009, 7.108, 21.89], [3.554, 1.758, 19.256], [3.643, 10.607, 23.371], [10.008, 3.527, 16.023], [9.748, 5.409, 17.881], [9.311, 8.322, 15.633], [8.846, 1.858, 21.398], [4.317, 3.585, 19.695], [0.878, 5.356, 21.597], [5.007, 10.608, 21.893], [3.704, 5.496, 19.184], [4.88, 9.026, 17.651], [4.896, 0.19, 19.724], [1.847, 4.976, 18.297], [3.592, 8.862, 21.41], [7.772, 9.296, 17.206], [10.101, 7.188, 19.781], [1.785, 2.189, 18.353], [3.007, 1.484, 14.833], [6.121, 8.859, 21.597], [5.01, 3.607, 21.89], [0.355, 3.622, 17.839], [7.432, 3.726, 19.31], [6.123, 1.856, 21.604], [7.118, 8.604, 15.009], [10.264, 7.108, 21.879], [3.85, 8.795, 19.266], [8.896, 7.111, 23.348], [6.453, 10.606, 23.415], [7.598, 8.859, 22.982], [8.849, 5.36, 21.395], [4.761, 2.133, 15.637], [1.199, 3.608, 23.417], [8.894, 10.611, 23.358], [3.595, 1.855, 21.41], [2.49, 7.334, 19.011], [0.802, 0.331, 18.148], [0.909, 7.413, 16.311], [7.601, 1.857, 22.986], [10.261, 10.611, 21.883], [3.643, 3.603, 23.366], [6.109, 10.54, 17.817], [8.38, 1.96, 19.297], [6.123, 5.359, 21.596], [6.454, 3.611, 23.411], [1.202, 7.105, 23.411], [4.835, 7.071, 19.846], [8.894, 3.609, 23.351], [0.806, 6.753, 18.196], [3.595, 5.354, 21.41], [8.565, 2.235, 15.928], [0.877, 1.859, 21.601], [6.455, 7.11, 23.41], [4.562, 1.54, 17.509], [4.63, 5.558, 17.498], [2.289, 1.996, 13.028], [0.936, 1.206, 14.044], [7.28, 1.765, 17.446], [8.063, 8.764, 15.97], [4.66, 5.192, 16.193], [5.226, 5.983, 15.258], [6.672, 2.849, 14.993], [5.391, 2.604, 13.043], [-0.115, 8.266, 16.432], [10.28, 9.862, 13.234], [10.0, 0.689, 13.609], [9.751, 1.734, 17.739], [9.63, 1.52, 12.49], [1.748, 0.898, 15.129], [6.604, 2.941, 13.617], [7.478, 10.541, 19.402], [4.724, 8.788, 14.077], [10.059, 10.574, 19.751], [5.012, 7.039, 13.898]]}, "run_times": ["melt and quench of 2 cells with the learned potential PET-MAD, 64 runs (164 atoms): 2,203 to 5,410 s each on 4 vCPUs (AMD EPYC, Intel Xeon).", "r²SCAN relaxation, 128 runs (164 atoms): 99 to 746 s each on 16 vCPUs (AMD EPYC, Intel Xeon).", "HSE06 single point, 4 runs (164 atoms): 382 to 985 s each on 16 vCPUs (AMD EPYC, Intel Xeon)."]}